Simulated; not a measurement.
{"material": "amorphous SiO₂/largely crystalline HfO₂ with an oxide layer of 75% Ba and 25% Ag", "family": "dipole layers between amorphous silica and largely crystalline hafnia", "design": {"dopant": "Ba", "codopant": "Ag", "share": 25}, "added_cations_1e14_per_cm2": {"Ag": 1.81, "Ba": 5.44}, "method": "Learned potentials made this structure. NEP89 quenched the two films, and PET-MAD relaxed them, and then, with every mass set to 25 u, melted the middle of the stack at 5000 K, held it at 3200 K for 4.5 ps, cooled it to 1400 K in 9 ps and then to 100 K, and relaxed it. r²SCAN at 500 eV (PAW, Γ point, dipole correction) then relaxed it for up to 12 steps, towards 0.12 eV/Å. Atoms tagged 0 stayed where the potentials put them, and those tagged 2 moved as one body. The undoped stacks' and crystalline oxides' values were calculated beforehand in the DFT code, with the same PAW files. A threshold shift is the vacuum step of a blank, which is the same stack with a layer of HfO₂, less this stack's.", "check_against_measurements": "This method missed its check: for six elements, differences between mean shifts were 0.32 V off, where 0.25 was allowed and predicting no change gives 0.44. That supports a large change's direction, and not its size. The other quantities are unchecked. No measured shift was compared for Ag. No measured shift was compared for Ba.", "limits": "There is no silicon channel, gate metal or fixed charge, and the layer was put at the interface by hand. The potentials have no explicit long-range electrostatics. PET-MAD's energies favour large dipoles more than r²SCAN's do, so it probably exaggerates differences between layers. The slab's free faces can set its gap. The melt's height is fixed by an assumed volume for each oxide, which the added thickness mostly repeats.", "note": "This is one small glass. Its step scatters from glass to glass by 0.6 to 1.2 V, depending on the layer, so only the mean of many is a prediction. A state's shares are as the DFT code divides it among the atoms, and another division would give other shares.", "zero_of_the_shifts": "The blank only adds HfO₂ to HfO₂, which should shift nothing, yet its vacuum step lies 0.26 ± 0.05 V from that of the stack with no layer, for an unknown cause. So the zero of these shifts is unsure by about that much, and those from the blank were mostly more negative than the measured ones.", "threshold_shift_of_all_cells_V": {"mean": -1.365, "standard_error": 0.095, "cells": 126, "mean_from_the_stack_with_no_layer": -1.102}, "r2SCAN": {"vacuum_step_hafnia_less_silica_eV": -0.952, "slab_gap_eV": 3.552, "highest_filled_state_shares": {"O": 0.45, "Si": 0.01, "Hf": 0.02, "Ba": 0.01, "Ag": 0.51}, "lowest_empty_state_shares": {"O": 0.47, "Si": 0.01, "Hf": 0.23, "Ba": 0.05, "Ag": 0.24}, "threshold_shift_V": -0.055, "largest_force_left_eV_per_angstrom": 0.087, "dopants": {"Ag": {"effective_coordination_number": 3.79, "oxygen_bond_angstrom": 2.4, "share_of_its_oxygens_on_Si": 0.38, "share_of_its_oxygens_on_Hf": 0.62}, "Ba": {"effective_coordination_number": 5.37, "oxygen_bond_angstrom": 2.695, "share_of_its_oxygens_on_Si": 0.58, "share_of_its_oxygens_on_Hf": 0.5}}, "Si_O_Si_bridges": 43, "oxygens_on_one_Si": 10, "O_O_bonds": 0}, "structure_from_the_learned_potentials": {"cell_angstrom": [10.5, 10.5, 29.0], "elements": "O Si O Si O O O O O O Si O Si O O O O Si O Si O O O Si O O Si O O O O Si Si Si O O Si O Si O O O O O O O Si Si Si O Si O Si Si O Si O O O O Si O Si Si O O O O O O Si O O Hf O O Hf Hf Hf Hf O Hf O O Hf O Hf Hf Hf Hf O Hf O O O Hf O O Hf Hf O O O O O O O O O O O Hf Hf O O O O O Hf O Hf Hf O Hf Hf O O O Hf O O O O O O O Hf O O O O O O O Ba Ba O O O Ba O O O Ba Ba Ag O Ag Ba", "tags": "011100111010010010100100011001100000111000110001110100000111101111111011211212222112122221111221122112222122121211212221211211122221121111121211111111111111111", "positions_angstrom": [[3.092, 1.121, 7.401], [8.789, 8.136, 11.036], [6.255, 0.216, 11.816], [7.556, 9.358, 16.775], [2.183, 6.984, 5.61], [3.866, 6.94, 7.651], [1.903, 2.046, 9.584], [9.804, 8.122, 9.734], [2.679, 0.314, 11.422], [9.058, 6.115, 8.319], [1.691, 9.727, 10.682], [5.565, 9.463, 7.243], [1.804, 0.98, 8.367], [0.448, 5.951, 10.31], [3.583, 2.873, 5.587], [0.832, 9.074, 6.249], [9.562, 1.587, 9.954], [8.568, 6.41, 6.809], [1.784, 9.998, 9.105], [7.041, 9.083, 7.805], [3.903, 4.361, 7.884], [8.36, 9.72, 11.011], [1.005, 6.893, 7.922], [4.42, 4.039, 6.37], [9.868, 6.897, 5.92], [5.346, 7.573, 19.843], [7.077, 1.268, 12.833], [9.535, 0.22, 5.241], [8.294, 2.97, 7.87], [0.698, 2.061, 11.943], [6.581, 2.75, 12.416], [8.001, 0.454, 5.773], [0.483, 0.132, 5.975], [3.167, 1.306, 5.796], [6.786, 10.088, 5.035], [8.024, 4.979, 6.186], [6.085, 6.488, 10.889], [7.542, 7.17, 10.64], [7.576, 3.961, 11.923], [7.524, 7.674, 7.051], [7.779, 2.079, 5.595], [0.487, 0.898, 7.422], [6.621, 9.214, 9.362], [8.678, 4.213, 13.046], [7.997, 10.326, 7.302], [5.934, 3.531, 6.577], [3.774, 6.914, 6.006], [8.262, 2.408, 9.395], [2.215, 1.931, 11.218], [1.941, 8.168, 11.05], [7.532, 3.424, 6.518], [5.424, 5.906, 9.5], [3.947, 5.738, 8.757], [5.308, 9.598, 5.646], [4.627, 8.132, 5.295], [0.841, 7.464, 6.398], [4.285, 0.281, 5.229], [7.081, 1.296, 9.612], [0.262, 10.134, 11.422], [9.321, 7.737, 12.485], [9.97, 1.09, 11.456], [4.343, 5.45, 5.542], [10.333, 6.75, 9.053], [7.024, 10.381, 10.398], [8.071, 3.656, 10.404], [5.091, 7.294, 11.825], [3.171, 2.974, 11.854], [2.944, 5.87, 10.011], [8.74, 1.235, 12.546], [1.712, 0.873, 5.164], [1.827, 6.493, 11.004], [6.508, 5.19, 11.853], [3.736, 3.169, 21.958], [9.896, 7.618, 17.355], [2.143, 3.483, 17.952], [8.937, 8.416, 23.912], [0.357, 6.119, 20.031], [10.234, 3.164, 23.541], [2.322, 8.417, 22.44], [4.986, 3.165, 23.542], [6.457, 10.165, 22.15], [8.633, 10.111, 19.468], [10.379, 9.124, 18.978], [8.986, 6.664, 21.955], [1.455, 10.253, 19.691], [8.936, 1.418, 23.912], [10.234, 6.664, 23.54], [10.235, 10.164, 23.541], [7.571, 1.415, 22.437], [1.292, 4.802, 16.65], [2.25, 8.349, 20.277], [3.166, 3.306, 19.577], [6.041, 9.509, 16.334], [8.986, 10.164, 21.955], [3.688, 8.418, 23.916], [6.301, 3.917, 18.56], [3.296, 9.526, 15.173], [3.687, 4.922, 23.916], [2.321, 4.918, 22.441], [3.641, 6.768, 19.667], [5.543, 3.796, 16.633], [0.878, 4.915, 23.963], [3.687, 1.418, 23.915], [8.937, 4.917, 23.913], [1.209, 6.667, 22.152], [10.102, 6.055, 16.154], [8.987, 3.165, 21.954], [6.13, 8.414, 23.96], [10.244, 1.084, 19.582], [6.459, 3.164, 22.152], [2.365, 1.488, 20.318], [4.985, 10.164, 23.542], [4.825, 5.732, 16.567], [7.732, 8.597, 20.431], [6.13, 1.415, 23.963], [3.816, 7.264, 17.623], [1.208, 3.165, 22.153], [1.208, 10.167, 22.152], [7.572, 4.915, 22.437], [7.709, 1.324, 20.302], [2.321, 1.416, 22.441], [7.18, 6.848, 19.476], [6.562, 5.884, 17.794], [7.571, 8.416, 22.437], [2.764, 8.799, 16.853], [2.329, 5.133, 20.378], [4.934, 2.387, 18.991], [3.736, 10.166, 21.957], [4.985, 6.664, 23.541], [6.457, 6.665, 22.15], [3.737, 6.668, 21.956], [7.29, 4.871, 20.215], [2.646, 10.308, 18.112], [0.879, 8.415, 23.964], [7.868, 8.355, 18.05], [0.491, 3.472, 15.498], [9.173, 2.776, 19.83], [8.13, 0.233, 17.521], [9.228, 6.581, 19.039], [0.879, 1.414, 23.965], [8.136, 3.129, 18.166], [6.13, 4.914, 23.963], [1.199, 6.445, 18.272], [4.445, 4.945, 19.037], [8.112, 6.314, 14.379], [5.329, 8.937, 13.788], [10.418, 4.28, 19.868], [5.558, 6.443, 14.954], [0.928, 8.506, 16.361], [0.872, 8.364, 13.767], [8.679, 8.665, 15.782], [2.965, 5.318, 15.748], [6.759, 0.939, 14.346], [4.102, 4.849, 13.116], [4.728, 1.292, 16.436], [0.551, 4.226, 13.328], [1.866, 6.071, 12.542], [5.156, 0.551, 20.261], [8.857, 2.216, 15.733]]}, "structure_after_r2SCAN": {"cell_angstrom": [10.5, 10.5, 29.0], "elements": "O Si O Si O O O O O O Si O Si O O O O Si O Si O O O Si O O Si O O O O Si Si Si O O Si O Si O O O O O O O Si Si Si O Si O Si Si O Si O O O O Si O Si Si O O O O O O Si O O Hf O O Hf Hf Hf Hf O Hf O O Hf O Hf Hf Hf Hf O Hf O O O Hf O O Hf Hf O O O O O O O O O O O Hf Hf O O O O O Hf O Hf Hf O Hf Hf O O O Hf O O O O O O O Hf O O O O O O O Ba Ba O O O Ba O O O Ba Ba Ag O Ag Ba", "tags": "011100111010010010100100011001100000111000110001110100000111101111111011211212222112122221111221122112222122121211212221211211122221121111121211111111111111111", "positions_angstrom": [[3.092, 1.121, 7.401], [8.81, 8.148, 10.98], [6.288, 0.234, 11.779], [7.974, 9.26, 16.56], [2.183, 6.984, 5.61], [3.866, 6.94, 7.651], [1.931, 2.029, 9.588], [9.833, 8.13, 9.689], [2.712, 0.26, 11.384], [9.058, 6.115, 8.319], [1.722, 9.697, 10.626], [5.565, 9.463, 7.243], [1.804, 0.98, 8.367], [0.449, 5.935, 10.303], [3.583, 2.873, 5.587], [0.832, 9.074, 6.249], [9.63, 1.579, 9.895], [8.568, 6.41, 6.809], [1.814, 9.982, 9.055], [7.041, 9.083, 7.805], [3.903, 4.361, 7.884], [8.386, 9.73, 10.943], [1.005, 6.893, 7.922], [4.42, 4.039, 6.37], [9.868, 6.897, 5.92], [5.757, 7.469, 19.63], [7.131, 1.292, 12.762], [9.535, 0.22, 5.241], [8.294, 2.97, 7.87], [0.753, 2.015, 11.925], [6.64, 2.764, 12.318], [8.001, 0.454, 5.773], [0.483, 0.132, 5.975], [3.167, 1.306, 5.796], [6.786, 10.088, 5.035], [8.024, 4.979, 6.186], [6.134, 6.467, 10.822], [7.549, 7.216, 10.543], [7.674, 3.962, 11.881], [7.524, 7.674, 7.051], [7.779, 2.079, 5.595], [0.487, 0.898, 7.422], [6.594, 9.244, 9.349], [8.778, 4.125, 13.015], [7.997, 10.326, 7.302], [5.934, 3.531, 6.577], [3.774, 6.914, 6.006], [8.322, 2.412, 9.382], [2.272, 1.879, 11.214], [1.963, 8.139, 10.976], [7.532, 3.424, 6.518], [5.451, 5.865, 9.452], [3.947, 5.738, 8.757], [5.308, 9.598, 5.646], [4.627, 8.132, 5.295], [0.841, 7.464, 6.398], [4.285, 0.281, 5.229], [7.126, 1.328, 9.61], [0.289, 10.11, 11.347], [9.336, 7.74, 12.421], [10.023, 1.074, 11.394], [4.343, 5.45, 5.542], [10.34, 6.737, 9.047], [7.044, 10.403, 10.363], [8.189, 3.675, 10.372], [5.086, 7.225, 11.733], [3.256, 2.887, 11.861], [2.948, 5.819, 10.007], [8.788, 1.225, 12.469], [1.712, 0.873, 5.164], [1.836, 6.478, 10.986], [6.649, 5.219, 11.799], [4.155, 3.036, 21.733], [10.284, 7.485, 17.181], [2.532, 3.326, 17.778], [9.356, 8.283, 23.688], [0.772, 6.009, 19.832], [10.652, 3.032, 23.316], [2.741, 8.284, 22.215], [5.404, 3.032, 23.317], [6.876, 10.032, 21.925], [9.041, 9.998, 19.255], [10.784, 9.01, 18.764], [9.405, 6.531, 21.73], [1.86, 10.13, 19.475], [9.355, 1.285, 23.687], [10.652, 6.531, 23.315], [10.654, 10.031, 23.316], [7.989, 1.282, 22.212], [1.618, 4.632, 16.499], [2.646, 8.208, 20.055], [3.578, 3.179, 19.383], [6.458, 9.385, 16.123], [9.404, 10.031, 21.73], [4.106, 8.285, 23.691], [6.709, 3.792, 18.344], [3.623, 9.415, 14.989], [4.106, 4.789, 23.692], [2.74, 4.785, 22.216], [4.064, 6.645, 19.463], [5.983, 3.663, 16.421], [1.296, 4.782, 23.738], [4.106, 1.285, 23.69], [9.356, 4.784, 23.688], [1.627, 6.534, 21.927], [10.412, 5.897, 16.01], [9.406, 3.032, 21.729], [6.549, 8.281, 23.736], [10.656, 0.968, 19.388], [6.878, 3.032, 21.927], [2.792, 1.351, 20.098], [5.404, 10.031, 23.317], [5.162, 5.57, 16.406], [8.15, 8.476, 20.199], [6.548, 1.282, 23.738], [4.195, 7.129, 17.43], [1.627, 3.032, 21.928], [1.627, 10.034, 21.928], [7.99, 4.782, 22.212], [8.114, 1.204, 20.083], [2.739, 1.283, 22.216], [7.582, 6.721, 19.253], [6.95, 5.766, 17.573], [7.989, 8.283, 22.213], [3.135, 8.652, 16.651], [2.738, 4.998, 20.16], [5.342, 2.28, 18.784], [4.155, 10.033, 21.732], [5.403, 6.531, 23.316], [6.876, 6.532, 21.925], [4.156, 6.535, 21.732], [7.692, 4.743, 19.998], [3.03, 10.171, 17.89], [1.298, 8.282, 23.74], [8.273, 8.209, 17.799], [0.809, 3.289, 15.378], [9.586, 2.654, 19.617], [8.525, 0.125, 17.321], [9.627, 6.481, 18.88], [1.298, 1.281, 23.74], [8.546, 3.015, 17.958], [6.548, 4.781, 23.738], [1.575, 6.32, 18.054], [4.842, 4.825, 18.806], [8.354, 6.222, 14.354], [5.646, 8.806, 13.668], [10.811, 4.172, 19.644], [5.804, 6.34, 14.789], [1.309, 8.355, 16.178], [0.945, 8.456, 13.689], [9.12, 8.613, 15.559], [3.304, 5.119, 15.604], [6.854, 0.975, 14.279], [4.197, 4.859, 13.008], [5.006, 1.184, 16.267], [0.713, 4.196, 13.269], [1.901, 6.085, 12.527], [5.55, 0.388, 20.008], [9.036, 2.246, 15.519]]}, "run_times": ["melt and quench of 2 cells with the learned potential PET-MAD, 64 runs (159 atoms): 2,078 to 5,082 s each on 4 vCPUs (AMD EPYC, Intel Xeon).", "r²SCAN relaxation, 126 runs (159 atoms): 127 to 819 s each on 16 vCPUs (AMD EPYC, Intel Xeon).", "HSE06 single point, 4 runs (159 atoms): 568 to 1,014 s each on 16 vCPUs (AMD EPYC, Intel Xeon)."]}